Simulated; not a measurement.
{"formula": "Rb5GaBr6", "space_group": "C2/m", "property": "refractive index and optical absorption", "method": {"name": "r²SCAN+rVV10 by independent particles, moved to HSE06's gap, without excitons, local fields, phonons or spin–orbit coupling", "program": "dft", "known_error": "In our tests on 54 crystals with direct gaps over 1.2 eV, it missed the refractive index measured below the gap by 3% on average, while Abbe numbers were about a quarter too high, and absorption near the edge was often only half the measured."}, "notes": ["The onsets rest on HSE06's gap, which is too narrow in such halides, and leave out excitons, which lower a real edge and so take back part of that error. In our tests on five, that gap lay from 1.5 eV under the measured edge of absorption to 0.3 above it.", "Coordinates of k are in the reciprocal axes of the conventional cell.", "The remaining notes are on the crystal's structure and ground state.", "The gap of a halide in r²SCAN+rVV10 is typically 25 to 35% too narrow, by our tests."], "values": {"refractive_index_at_long_wavelengths": 1.71, "electronic_permittivity": 2.92, "refractive_index_at_589_nm": 1.75, "birefringence_at_long_wavelengths": 0.001, "birefringence_at_589_nm": 0.002, "abbe_number": 25, "onset_of_direct_absorption_at_1_per_μm_eV": 4.82, "onset_above_band_gap_eV": 0.01, "onset_of_direct_absorption_at_10_per_μm_eV": 4.97, "direct_absorption_at_589_nm_per_μm": 0, "efficiency_of_an_ideal_solar_cell_0.5_μm_thick_by_direct_absorption_percent": 0.0}, "structure": {"cell": {"a": 8.259, "b": 14.308, "c": 8.258, "beta": 109.52}, "sites": [["Rb", "2a", 0, 0, 0], ["Rb", "4g", 0, 0.3306, 0], ["Rb", "4h", 0, 0.1659, 0.5], ["Ga", "2d", 0, 0.5, 0.5], ["Br", "4i", 0.2629, 0, 0.7422], ["Br", "8j", 0.2395, 0.3405, 0.7408]], "relaxed_in": "r²SCAN+rVV10", "starting_structure": "a calculated one from the Alexandria database"}, "ground_state": {"method": "r²SCAN+rVV10", "program": "dft", "energy_above_hull_meV_per_atom": 59, "magnetic_order": "none"}, "notes_on_the_results": {"notes": ["Every transition is moved up by 0.56 eV, which makes the least direct gap 4.81 eV, as in HSE06. That is also its band gap.", "The transition across r²SCAN+rVV10's least direct gap, at the zone-boundary point k = (0, 0, 0.5), is allowed: its Kane energy 2|p|²/m is 1.63 eV, as a mean over polarisations.", "Some polarisation reaches 1 per μm at 4.81 eV, and at 4.95 eV all of them do, a spread of 0.15 eV. The first polarisation lies perpendicular to the ab plane and the last along b, 90° apart.", "Up to 12 eV, the mean ε₂, smoothed by 0.1 eV, has peaks of 3.5 at 5.3 eV, 5.9 at 6.5 eV, 3.1 at 9.1 eV and 3.4 at 10.6 eV."]}, "run_times": {"this_property": ["HSE06 single point with band energies (12 atoms, 18 k-points, bands at 9 k-points): 24 s on 16 vCPUs (Intel Xeon).", "r²SCAN+rVV10 single point with independent-particle optics (12 atoms, 36 k-points, 128 bands, k·p interpolation between the k-points): 89 s on 4 vCPUs (Intel Xeon).", "r²SCAN+rVV10 single point with independent-particle optics (12 atoms, 36 k-points, 1 k-point for the optics, 36 empty bands): 52 s on 4 vCPUs (Intel Xeon).", "Together these used 16 vCPU-minutes."]}}